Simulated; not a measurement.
{"material": "Pm-3m NbO(100) on Pm-3m NdB₆(111)", "family": "joints between two conductors", "design": {"substrate": "NdB6", "film": "NbO", "fit": 1}, "method": "One abrupt interface between two stoichiometric slabs in vacuum, at 0 K, with the film strained to the substrate. Indices are on the axes of each space group's standard setting. Each crystal was relaxed beforehand in r²SCAN+rVV10 in VASP. The learned potential PET-MAD ranked its faces and endings, and with D3 chose the arrangement, and but for magnetic metals and some other magnets set the film's thinning and inner displacements and each slab's far face, which DFT holds as they are. r²SCAN+rVV10 in our DFT code (PAW, 480 eV, dipole correction) relaxed up to 6 Å on each side of the interface, and the same atoms of each slab alone, for up to three pairs of endings. The values are those of the pair with the highest work of separation less the cost of its two cuts, which is the potential's less what the bare slabs gain in DFT.", "check_against_measurements": {"summary": "The works were compared with published values for 30 pairs. The 6 pairs of solid elements, whose values rest on estimated surface energies, were 0.27 J/m² off (root mean square), but the 24 of a metal on a carbide, nitride or boride, mostly measured as liquid drops and then raised by 28% (the median by which the solid metals' calculated surface energies exceed their liquids' measured surface tensions), were 1.3 J/m² too high on average, and their differences hardly beat predicting none (1.15 against 1.26 J/m²). The work functions of 41 faces, nearly all of elements, were 0.31 eV off, and 0.11 eV too low on average. Works between other compounds, and the distance, are unchecked. About a fifth of the library was added after this comparison: most of its magnets, ordered alloys and semimetals, every crystal of over 24 atoms, and those with Pr, Nd or a noble gas.", "properties": {"work of separation": {"bar": "missed, with an error in a change of 1.18 J/m², against a bar of 0.45 and 1.44 for predicting no change", "least_change_taken_as_resolved": "1.45 J/m²"}, "contact potential": {"bar": "missed, with an error in a change of 0.41 eV, against a bar of 0.30 and 0.82 for predicting no change", "least_change_taken_as_resolved": "0.45 eV"}}}, "warnings": ["The 4f electrons of Nd are held in the core, as for a trivalent atom, by pslibrary's PAW files with an added f projector that was set by agreement with VASP.", "Nothing tests how far the two crystals would react in time, or whether this interface could be grown. Other faces, endings or oxygen contents can give very different values."], "substrate": {"formula": "NdB6", "space_group": "Pm-3m", "lattice_lengths_A": [4.124, 4.124, 4.124], "face": "(111)", "cells_in_the_ending": 1, "outer_planes_before_relaxing": "B₃, Nd at 0.5 Å, B₃ at 1.0 Å, B₃ at 2.4 Å", "on_the_relaxed_bare_face": "each element's outermost atom lies at a depth of 0.0 Å for B and 0.5 Å for Nd", "bare_work_function_eV": 4.14}, "film": {"formula": "NbO", "space_group": "Pm-3m", "lattice_lengths_A": [4.208, 4.208, 4.208], "face": "(100)", "cells_in_the_ending": 1, "outer_planes_before_relaxing": "Nb₂O, NbO₂ at 2.1 Å", "on_the_relaxed_bare_face": "each element's outermost atom lies at a depth of 0.0 Å for O and 0.4 Å for Nb", "note": "The lattice lengths are the unstrained crystal's, and the bare levels the strained film's.", "bare_work_function_eV": 3.48}, "fit": "5 cells of NbO(100) on 3 of NdB₆(111), with [011] along [10-1], in 88.4 Å² and 195 atoms; the film is strained by +1.8% and −2.0% in the plane and +0.1% along its normal", "values": {"work_of_separation_J_per_m2": 2.67, "shortest_distance_across_A": 2.21, "contact_potential_eV": -0.66}, "standard_errors": {}, "definitions": {"work_of_separation_J_per_m2": "The energy to part the interface into two relaxed slabs, with the film still strained.", "shortest_distance_across_A": "The shortest distance between an atom of the substrate and one of the film.", "contact_potential_eV": "The film's work function less the substrate's, on the bare faces that join."}, "search": ["the learned potential PET-MAD, with D3's dispersion, relaxed 32 placings of 2 pairs of endings, and has a work of separation of 2.63 J/m² for this one", "NdB₆ ends, before relaxing and in one cell of its face, in B₃, Nd at 0.5 Å, B₃ at 1.0 Å, B₃ at 2.4 Å", "NbO ends, before relaxing and in one cell of its face, in Nb₂O, NbO₂ at 2.1 Å", "the potential has no spin, and was given La in place of Nd"], "other_endings": [], "bonding": "shortest distance across 2.21 Å (Nb–B, the film's atom first); contacts within 1.17 times their covalent radii and 0.7 Å of both atoms' shortest: Nb–B 21.5 per nm² at 2.21–2.78 Å, O–Nd 2.3 per nm² at 2.59–2.90 Å, Nb–Nd 2.3 per nm² at 3.13–3.15 Å", "structure": {"cell_A": [[5.833, 0.0, 0.0], [-2.916, 15.153, 0.0], [0.0, 0.0, 38.4]], "symbols": "B B B Nd B B B B B B Nd B B B B B B Nd B B B B B B Nd B B B B B B Nd B B B B B B Nd B B B B B B Nd B B B B B B Nd B B B B B B Nd B B B B B B Nd B B B B B B Nd B B B B B B Nd B B B B B B Nd B B B B B B Nd B B B B B B Nd B B B Nb O O Nb Nb O Nb O O Nb Nb O Nb O O Nb Nb O Nb O O Nb Nb O Nb O O Nb Nb O Nb O O Nb Nb O Nb O O Nb Nb O Nb O O Nb Nb O Nb O O Nb Nb O Nb O O Nb Nb O Nb O O Nb Nb O Nb O O Nb Nb O Nb O O Nb Nb O Nb O O Nb Nb O Nb O O Nb Nb O", "substrate_atoms": 105, "positions_from_the_learned_potential_A": [[5.03, 0.46, 7.67], [2.92, 4.12, 7.67], [0.81, 0.46, 7.67], [-0.01, 3.37, 8.08], [3.78, 1.19, 8.42], [2.92, 2.67, 8.41], [2.06, 1.19, 8.41], [2.05, 2.19, 9.89], [2.92, 0.69, 9.9], [3.78, 2.18, 9.89], [2.92, 5.05, 10.45], [0.88, 2.86, 10.87], [-0.0, 4.38, 10.88], [4.95, 2.86, 10.87], [4.96, 3.87, 12.32], [0.0, 2.36, 12.32], [0.87, 3.87, 12.32], [2.92, 1.68, 12.83], [3.79, 4.56, 13.33], [0.0, 1.02, 13.29], [2.03, 4.55, 13.33], [4.97, 0.5, 14.71], [2.92, 4.04, 14.76], [0.9, 0.52, 14.7], [-0.0, 3.35, 15.43], [3.8, 1.15, 15.73], [2.98, 2.68, 15.75], [2.07, 1.17, 15.72], [2.06, 2.18, 17.15], [2.91, 0.68, 17.23], [3.83, 2.11, 17.23], [2.9, 15.07, 17.38], [0.91, 2.82, 18.13], [-0.07, 4.18, 18.2], [5.04, 2.56, 18.35], [2.11, 5.51, 7.67], [0.0, 9.17, 7.67], [3.72, 5.52, 7.67], [2.91, 8.42, 8.08], [0.86, 6.24, 8.42], [0.0, 7.72, 8.41], [-0.86, 6.24, 8.41], [-0.87, 7.24, 9.89], [-0.0, 5.74, 9.9], [0.86, 7.24, 9.89], [0.0, 10.1, 10.45], [3.79, 7.91, 10.87], [2.91, 9.43, 10.88], [2.04, 7.91, 10.87], [2.04, 8.92, 12.32], [2.92, 7.41, 12.32], [3.79, 8.92, 12.32], [-0.0, 6.73, 12.83], [0.87, 9.57, 13.31], [2.89, 6.07, 13.34], [-0.87, 9.58, 13.32], [2.0, 5.56, 14.78], [-0.01, 9.08, 14.78], [3.76, 5.58, 14.78], [2.88, 8.42, 15.52], [0.81, 6.23, 15.84], [-0.06, 7.73, 15.84], [-0.95, 6.25, 15.83], [-0.98, 7.24, 17.33], [-0.11, 5.66, 17.29], [0.8, 7.24, 17.32], [2.82, 5.06, 17.52], [3.73, 8.15, 18.32], [2.8, 9.61, 18.23], [1.86, 8.17, 18.29], [-0.8, 10.57, 7.67], [2.92, 14.23, 7.67], [0.81, 10.57, 7.67], [-0.01, 13.47, 8.08], [-2.06, 11.29, 8.42], [2.92, 12.77, 8.41], [2.06, 11.29, 8.41], [2.05, 12.29, 9.89], [2.92, 10.79, 9.9], [-2.05, 12.29, 9.89], [-2.91, 15.15, 10.45], [0.88, 12.97, 10.87], [-0.0, 14.48, 10.88], [-0.88, 12.97, 10.87], [-0.87, 13.97, 12.32], [0.0, 12.46, 12.32], [0.87, 13.97, 12.32], [2.92, 11.79, 12.83], [-2.03, 14.68, 13.27], [0.0, 11.09, 13.29], [2.05, 14.66, 13.28], [-0.86, 10.6, 14.73], [2.96, 14.15, 14.67], [0.9, 10.6, 14.7], [0.01, 13.48, 15.26], [-2.01, 11.3, 15.69], [2.99, 12.8, 15.62], [2.1, 11.3, 15.63], [2.06, 12.37, 17.01], [2.9, 10.86, 17.14], [-2.04, 12.34, 17.16], [-0.01, 10.3, 17.42], [0.83, 13.06, 17.78], [0.03, 14.54, 18.29], [-0.77, 13.05, 18.05], [2.64, 11.47, 30.6], [1.18, 12.98, 30.73], [1.18, 9.95, 30.73], [1.18, 9.95, 28.71], [1.19, 12.97, 28.71], [-0.28, 11.46, 28.54], [2.64, 11.46, 26.44], [1.18, 12.98, 26.51], [1.18, 9.95, 26.51], [1.25, 10.02, 24.42], [1.15, 13.0, 24.36], [-0.28, 11.47, 24.43], [2.63, 11.46, 22.32], [1.15, 12.96, 22.23], [1.13, 10.0, 22.33], [1.32, 9.78, 20.22], [0.82, 13.09, 19.97], [-0.26, 11.26, 20.1], [-0.27, 2.38, 30.6], [4.1, 3.89, 30.73], [4.1, 0.86, 30.73], [4.1, 0.85, 28.71], [4.1, 3.88, 28.71], [2.64, 2.37, 28.54], [-0.27, 2.37, 26.44], [4.1, 3.89, 26.51], [4.1, 0.86, 26.51], [4.03, 0.78, 24.37], [4.05, 3.94, 24.42], [2.64, 2.36, 24.38], [-0.27, 2.36, 22.16], [4.12, 3.89, 22.34], [4.08, 0.84, 22.19], [4.0, 0.93, 20.06], [4.29, 3.84, 20.17], [2.66, 2.44, 20.3], [-0.27, 14.5, 30.6], [1.18, 0.86, 30.73], [-1.74, 12.98, 30.73], [-1.74, 12.98, 28.71], [1.19, 0.85, 28.71], [2.64, 14.49, 28.54], [-0.27, 14.49, 26.44], [1.18, 0.86, 26.51], [-1.73, 12.98, 26.51], [-1.74, 12.98, 24.37], [1.23, 0.79, 24.37], [2.63, 14.49, 24.39], [-0.32, 14.47, 22.28], [1.16, 0.82, 22.23], [-1.8, 13.0, 22.2], [-1.89, 12.91, 20.04], [0.91, 1.27, 20.0], [2.62, 14.52, 19.95], [-0.27, 8.44, 30.6], [-1.73, 9.95, 30.73], [4.1, 6.92, 30.73], [4.1, 6.92, 28.71], [-1.73, 9.94, 28.71], [2.64, 8.43, 28.54], [-0.27, 8.43, 26.44], [-1.73, 9.95, 26.51], [4.1, 6.92, 26.51], [4.04, 6.84, 24.43], [-1.79, 10.01, 24.41], [2.65, 8.43, 24.4], [-0.24, 8.41, 22.24], [-1.66, 10.0, 22.34], [4.15, 6.89, 22.36], [4.13, 6.95, 20.24], [-1.7, 9.75, 20.23], [2.69, 8.37, 20.78], [2.64, 5.41, 30.6], [1.18, 6.92, 30.73], [1.18, 3.89, 30.73], [1.18, 3.88, 28.71], [1.19, 6.91, 28.71], [-0.28, 5.4, 28.54], [2.64, 5.4, 26.44], [1.18, 6.92, 26.51], [1.18, 3.89, 26.51], [1.26, 3.95, 24.42], [1.25, 6.85, 24.43], [-0.27, 5.39, 24.44], [2.67, 5.4, 22.42], [1.19, 6.88, 22.34], [1.19, 3.88, 22.34], [1.22, 4.0, 20.2], [1.21, 7.0, 20.18], [-0.25, 5.52, 20.45]], "relaxed_positions_A": [[5.03, 0.46, 7.67], [2.92, 4.12, 7.67], [0.81, 0.46, 7.67], [-0.01, 3.37, 8.08], [3.78, 1.19, 8.42], [2.92, 2.67, 8.41], [2.06, 1.19, 8.41], [2.05, 2.19, 9.89], [2.92, 0.69, 9.9], [3.78, 2.18, 9.89], [2.92, 5.05, 10.45], [0.88, 2.86, 10.87], [-0.0, 4.38, 10.88], [4.95, 2.86, 10.87], [4.96, 3.87, 12.32], [0.0, 2.36, 12.32], [0.87, 3.87, 12.32], [2.92, 1.68, 12.83], [3.79, 4.56, 13.3], [-0.0, 1.03, 13.27], [2.03, 4.54, 13.3], [4.96, 0.49, 14.7], [2.92, 4.03, 14.72], [0.88, 0.52, 14.69], [-0.01, 3.33, 15.37], [3.79, 1.13, 15.7], [2.96, 2.68, 15.7], [2.05, 1.15, 15.7], [2.04, 2.19, 17.11], [2.9, 0.66, 17.19], [3.81, 2.12, 17.18], [2.85, 15.04, 17.35], [0.87, 2.84, 18.06], [-0.09, 4.23, 18.09], [5.01, 2.62, 18.26], [2.11, 5.51, 7.67], [0.0, 9.17, 7.67], [3.72, 5.52, 7.67], [2.91, 8.42, 8.08], [0.86, 6.24, 8.42], [0.0, 7.72, 8.41], [-0.86, 6.24, 8.41], [-0.87, 7.24, 9.89], [-0.0, 5.74, 9.9], [0.86, 7.24, 9.89], [0.0, 10.1, 10.45], [3.79, 7.91, 10.87], [2.91, 9.43, 10.88], [2.04, 7.91, 10.87], [2.04, 8.92, 12.32], [2.92, 7.41, 12.32], [3.79, 8.92, 12.32], [0.0, 6.73, 12.83], [0.88, 9.57, 13.28], [2.9, 6.07, 13.3], [-0.87, 9.57, 13.29], [1.99, 5.55, 14.73], [0.02, 9.08, 14.74], [3.76, 5.59, 14.75], [2.9, 8.44, 15.41], [0.82, 6.22, 15.75], [0.0, 7.76, 15.78], [-0.94, 6.28, 15.77], [-0.9, 7.31, 17.26], [-0.09, 5.68, 17.21], [0.89, 7.22, 17.24], [2.77, 5.06, 17.39], [3.83, 8.21, 18.22], [2.77, 9.56, 18.17], [2.06, 7.97, 18.24], [-0.8, 10.57, 7.67], [2.92, 14.23, 7.67], [0.81, 10.57, 7.67], [-0.01, 13.47, 8.08], [-2.06, 11.29, 8.42], [2.92, 12.77, 8.41], [2.06, 11.29, 8.41], [2.05, 12.29, 9.89], [2.92, 10.79, 9.9], [-2.05, 12.29, 9.89], [-2.91, 15.15, 10.45], [0.88, 12.97, 10.87], [-0.0, 14.48, 10.88], [-0.88, 12.97, 10.87], [-0.87, 13.97, 12.32], [0.0, 12.46, 12.32], [0.87, 13.97, 12.32], [2.92, 11.79, 12.83], [-2.04, 14.67, 13.25], [0.0, 11.1, 13.26], [2.05, 14.66, 13.26], [-0.86, 10.6, 14.69], [2.94, 14.14, 14.66], [0.9, 10.61, 14.67], [-0.01, 13.49, 15.18], [-2.02, 11.27, 15.64], [2.98, 12.79, 15.57], [2.08, 11.29, 15.59], [2.05, 12.35, 16.97], [2.87, 10.82, 17.08], [-2.06, 12.32, 17.12], [-0.03, 10.34, 17.35], [0.81, 13.04, 17.72], [0.0, 14.51, 18.25], [-0.8, 13.03, 17.96], [2.51, 11.5, 30.51], [1.05, 13.02, 30.64], [1.05, 9.98, 30.64], [1.05, 9.98, 28.61], [1.06, 13.01, 28.61], [-0.41, 11.5, 28.45], [2.51, 11.5, 26.35], [1.05, 13.01, 26.42], [1.05, 9.98, 26.42], [1.06, 10.0, 24.32], [1.05, 13.02, 24.29], [-0.4, 11.51, 24.29], [2.51, 11.5, 22.17], [1.05, 13.01, 22.17], [1.04, 10.0, 22.24], [1.26, 9.82, 20.15], [0.85, 13.08, 19.93], [-0.33, 11.29, 20.07], [-0.4, 2.41, 30.51], [3.97, 3.92, 30.64], [3.97, 0.89, 30.64], [3.96, 0.89, 28.61], [3.97, 3.91, 28.61], [2.51, 2.4, 28.45], [-0.4, 2.4, 26.35], [3.97, 3.92, 26.42], [3.97, 0.89, 26.42], [3.95, 0.86, 24.3], [3.98, 3.91, 24.33], [2.51, 2.4, 24.28], [-0.4, 2.39, 22.18], [3.99, 3.93, 22.24], [3.93, 0.9, 22.16], [3.8, 0.88, 20.01], [4.13, 3.9, 20.1], [2.56, 2.45, 20.25], [-0.4, 14.53, 30.51], [1.05, 0.89, 30.64], [-1.87, 13.01, 30.64], [-1.87, 13.01, 28.61], [1.06, 0.88, 28.61], [2.51, 14.53, 28.45], [-0.4, 14.53, 26.35], [1.05, 0.89, 26.42], [-1.87, 13.01, 26.42], [-1.87, 13.01, 24.3], [1.03, 0.91, 24.3], [2.51, 14.53, 24.27], [-0.45, 14.52, 22.1], [1.03, 0.85, 22.21], [-1.89, 13.0, 22.18], [-1.85, 13.06, 20.03], [0.77, 1.34, 20.01], [2.55, 14.58, 19.88], [-0.4, 8.47, 30.51], [-1.86, 9.98, 30.64], [3.97, 6.95, 30.64], [3.96, 6.95, 28.61], [-1.86, 9.98, 28.61], [2.51, 8.46, 28.45], [-0.4, 8.47, 26.35], [-1.86, 9.98, 26.42], [3.97, 6.95, 26.42], [3.97, 6.94, 24.34], [-1.87, 9.99, 24.32], [2.51, 8.47, 24.29], [-0.4, 8.45, 22.25], [-1.8, 10.03, 22.26], [4.0, 6.92, 22.27], [3.83, 6.89, 20.1], [-1.79, 9.83, 20.16], [2.59, 8.42, 20.74], [2.51, 5.44, 30.51], [1.05, 6.95, 30.64], [1.05, 3.92, 30.64], [1.05, 3.92, 28.61], [1.06, 6.95, 28.61], [-0.41, 5.43, 28.45], [2.51, 5.44, 26.35], [1.05, 6.95, 26.42], [1.05, 3.92, 26.42], [1.06, 3.92, 24.33], [1.06, 6.95, 24.34], [-0.4, 5.43, 24.32], [2.53, 5.43, 22.26], [1.06, 6.94, 22.28], [1.05, 3.94, 22.27], [1.11, 4.05, 20.11], [1.03, 7.02, 20.17], [-0.42, 5.57, 20.37]], "largest_force_eV_per_A": 0.052}, "run_times": ["structure search with the learned potential PET-MAD and D3 (195 atoms): 447 s on 16 vCPUs (AMD EPYC).", "r²SCAN+rVV10 relaxation of a slab in our DFT code, 3 runs (90 to 195 atoms): 129 to 1,544 s each on 16 vCPUs (AMD EPYC).", "r²SCAN+rVV10 single point of a slab in our DFT code, 3 runs (90 to 195 atoms): 43 to 528 s each on 16 vCPUs (AMD EPYC, Intel Xeon)."]}